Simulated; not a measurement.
{"title": "A matched pair for the selective deposition of Ru: Ru(dmpd)₂, with no inhibitor, on Ru(0001) and on Si₃N₄", "precursor": "Ru(dmpd)₂ [bis(2,4-dimethylpentadienyl)ruthenium]", "co-reactant": "H₂ [hydrogen]", "series": ["Selective deposition: each precursor, with no inhibitor, on two surfaces. The first is bare Ru(0001), and the second is amorphous Si₃N₄ with 4.3 NH₂ and 4.3 NH per nm²", "Selective deposition: Ru(dmpd)₂ [bis(2,4-dimethylpentadienyl)ruthenium], with no inhibitor, on two surfaces. The first is bare Ru(0001), and the second is each member in turn"], "method": "Plane-wave PAW DFT, on periodic slabs. Learned potentials quenched any glass and proposed the poses and paths, and r²SCAN+rVV10 refined the lowest, so it gives the structures, bond lengths and charges. The other functionals' energies are single points on those structures, with hybrids only where the slab has a gap. A lower pose or path may exist, and only a few sorts of first reaction were searched.", "known_errors": "Such calculations failed our test of whether they predict a measured selectivity. A kinetic rule, which we fixed beforehand, turned their energies into a call of growth on one surface, on the other, or with no selectivity. It was right for 22 of 50 published cases (44%), where always saying “no selectivity” is right for 25. Of the 25 selective cases it got 6 and had 3 backwards, and it called 9 of the other 25 selective. Where all the functionals agreed it was right for 19 of 38. On 24 further cases it got 11, as does that same guess. This tests the slabs, the energies and that rule together, and says nothing of any one energy's accuracy. The simpler comparisons of rates that are given here weren't tested themselves, and neither they nor the methods' agreement should be read as a forecast of whether or where a film grows. Each surface is one small, ideal patch, which is taken to stay as it is. A rate is that of the most reactive site that was found, however scarce, so a face with few such sites can seem as reactive as one with many. Steps, grain boundaries, dirt, later reactions, the precursor's decomposition in the gas and the growth of nuclei are left out, so a ratio of first steps' rates isn't a film's selectivity. This method's transition states missed our check against measurements: r²SCAN+rVV10 put 18 of 19, mostly of small molecules on silicon and metals, lower against the gas than experiments do, and was off by 0.38 eV on average (76% of their mean size, or 3.7 decades in a rate at 250 °C), and rev-vdW-DF2 by 0.30 eV (59%). A second check judged r²SCAN+rVV10's mean errors by pass marks that we fixed beforehand. Its measurements are mostly of small molecules, and its desorptions mostly of weakly bound ones, near 200 K. The 55 free-energy barriers to desorption from metals were 22% off, mostly too high, which passes, but is no better than guessing one value for all (rev-vdW-DF2 was 30% off, mostly too low, and misses). Without Au and Ag r²SCAN+rVV10's error is 32%, which would miss. The 31 on bare oxides and graphite were 18% off, which passes (rev-vdW-DF2 was 29% off, and misses). The 20 prefactors of desorption were 1.5 decades off, mostly too high, which only just passes, but is no better than guessing one value for all. The 16 free-energy barriers to a first reaction on metals were 26% off, mostly too low, which misses (rev-vdW-DF2 was 26% off, mostly too low, and misses). The 14 free-energy barriers to a layer's decomposition on metals were 51% off, mostly too high, which misses, and is no better than guessing one value for all (rev-vdW-DF2 was 50% off, and misses). The worst was four times too high, in a perfect layer that left its fragments no free site, and 3 more layers gave no value. The 10 chances that a precursor reacts at a collision were 4.2 decades off, too high in 8, which misses, and is no better than guessing one value for all (rev-vdW-DF2 was 4.0 decades off, too high in 8, and misses). About half of those references are our estimates from the dose that saturates a face, whereas the calculation is for its best site. The 12 chances that H₂ or CH₄ reacts at a collision with a metal were 1.6 decades off, too high in 12, which passes (rev-vdW-DF2 was 1.0 decades off, too high in 10, and passes). The 43 full layers' densities were 27% off, which misses. On metals the outcome was right for 42 of 43 molecules that react on heating, and 18 of 27 that leave whole, which misses. Another 5 of its slowest cases hadn't ended. No rate was checked for a precursor of Mo, Ru or Hf, on a native oxide, or for any precursor on a layer. The Si₃N₄ slab isn't in its lowest form. The values here count from the slab as it was prepared, unless they say otherwise.", "definitions": "Energies are electronic ones, in eV, with no zero-point term. A binding energy, a top and a reaction energy count from the surface and the molecule apart, and are negative where they lie lower. A reaction's top is its highest saddle, or what stands in for one, and its products may lie higher still. Its barrier is that top above the whole molecule's bound state, as it's given. No barrier was searched between that state and the gas or a path's start, so the desorption barrier is taken as the binding's size. A reaction's values are those of the site where its path was followed, and its product may lie lower at another. A table of the fastest reaction's rates takes each method's own fastest at each temperature. A star marks what is bound to the surface, and ·H a molecule or ligand that has taken up a hydrogen.", "rates": {"about": "Rates are by transition-state theory, from each named method's energies on r²SCAN+rVV10's structures, with a value for each temperature. The spread is the range of the methods' logarithms. rev-vdW-DF2 and optB88-vdW are close kin, so their agreement shows little. Gases are ideal, with their translation, rigid rotation, symmetry number and spin. Calculated vibrations are r²SCAN+rVV10's harmonic ones, of the whole molecule and of the surface's light atoms that it engages. A small imaginary one counts as real, and any under 50 cm⁻¹ is raised to that. Every site is taken to cover 0.2 nm², to match the calculated one, to ignore its neighbours and to trap each molecule that strikes it while it's empty. Desorption follows from that by detailed balance. “At once” marks a constant over kT/h, about 10¹³ s⁻¹, where this theory fails and no spread is given. A reaction's rate is how fast an unreacted site is converted for good, if that were its only reaction. A product can fall back until its by-product leaves, or until a further step uses it up, which is assumed to take a second. Only the time that a site spends unreacted is counted, so a rate can exceed that step's. An H atom that splits off an arriving molecule on a metal is assumed not to return. The rate includes the wait for a molecule, so it can't exceed the collisions, and methods that all reach that limit may still differ on the barrier. Tunnelling, other conformers and a weakly bound molecule's free gliding are left out, so the spread isn't the whole error. These are single steps on an ideal face, and not rates of growth.", "celsius": [150, 250, 350], "pressures_Pa": {"precursor": 10, "co-reactant": 100}}, "surfaces": {"Ru(0001)": {"is": "bare Ru(0001)", "work_function_eV": {"r²SCAN+rVV10": 5.15}}, "Si₃N₄": {"is": "amorphous Si₃N₄ with 4.3 NH₂ and 4.3 NH per nm²", "note": "This is one patch of 1.2 nm² of one glass, whose sites differ from each other and from other patches'. Its top has tetrahedra that share an edge, which may be unusually reactive.", "slab's_band_edges_from_the_vacuum_eV": {"r²SCAN+rVV10": {"highest_filled": -4.53, "lowest_empty": -0.76}, "HSE06-D3(BJ)": {"highest_filled": -5.15, "lowest_empty": -0.75}}}}, "precursor_on_the_clean_surfaces": {"Ru(0001)": {"cell": "1.01 nm², 64 atoms before the gas, 3×3 k-points and 510 eV", "doubts": ["Some of these results are doubtful; see the notes after them."], "whole_molecule": {"held_by": "3 bonds between its Ru and the face's Ru and 8 bonds between its C and the face's Ru", "shortest_distances_Å": {"its Ru to the face's Ru": 2.62, "its C to the face's Ru": 2.16}, "its_most_stretched_bond": "Ru–C, by 91%", "bader_charge_of_the_bound_molecule_e": -0.93, "binding_energy_eV": {"r²SCAN+rVV10": -3.71, "rev-vdW-DF2": -3.01, "optB88-vdW": -2.71, "spread": "1.00 eV (27%)"}, "vibrations": "calculated", "desorption": {"log10_prefactor_per_second_at_250_C": 19.7, "log10_rate_constant_per_second": {"r²SCAN+rVV10": [-27.1, -18.2, -12.1], "rev-vdW-DF2": [-18.8, -11.4, -6.5], "optB88-vdW": [-15.1, -8.5, -4.0], "spread": [12.0, 9.7, 8.1]}}}, "fastest_reaction_by_r²SCAN+rVV10_at_250_C": {"equation": "Ru(dmpd)₂ → C₁₄H₂₁Ru* + H*, by C–H scission", "doubts": ["Some of these results are doubtful; see the notes after them."], "sort": "scission of one of its C–H bonds", "lengths_at_its_top_Å": {"C–H, parting": 1.42}, "bader_charge_of_the_gas's_atoms_at_its_end_e": -1.31, "barrier_eV": {"r²SCAN+rVV10": 0.06, "rev-vdW-DF2": 0.06, "optB88-vdW": 0.1, "spread": "0.04 eV"}, "top_eV": {"r²SCAN+rVV10": -3.65, "rev-vdW-DF2": -2.96, "optB88-vdW": -2.6, "spread": "1.05 eV (29%)"}, "reaction_energy_eV": {"r²SCAN+rVV10": -4.45, "rev-vdW-DF2": -3.7, "optB88-vdW": -3.37, "spread": "1.08 eV (24%)"}, "vibrations": "calculated", "notes_on_the_results": {"doubts": ["On its path the molecule comes near its periodic image, so the values include that contact.", "Its reaction energy is that of a lower form of the product, to which no way was calculated."]}}, "log10_rate_of_the_fastest_reaction_per_site_per_second": {"r²SCAN+rVV10": [4.2, 4.1, 4.1], "rev-vdW-DF2": [4.2, 4.1, 4.1], "optB88-vdW": [4.2, 4.1, 4.1], "spread": [0.0, 0.0, 0.0]}, "notes_on_the_results": {"doubts": ["The bound molecule comes within 2.5 Å of its periodic image, so its energy includes that contact.", "The bound molecule has a bond far longer than in the gas (Ru–C, by 91%), so it's only loosely called whole. Its binding, and the barriers that count from it, are those of a molecule that has already opened or partly come apart."]}}, "Si₃N₄": {"cell": "1.16 nm², 105 atoms before the gas, 1×1 k-points and 510 eV", "whole_molecule": {"held_by": "no bond or hydrogen bond, going by distances", "shortest_distances_Å": {"its C to the face's H": 2.33}, "bader_charge_of_the_bound_molecule_e": 0.01, "binding_energy_eV": {"r²SCAN+rVV10": -0.9, "rev-vdW-DF2": -0.74, "optB88-vdW": -1.03, "HSE06-D3(BJ)": -1.01, "ωB97M-V": -1.03, "spread": "0.29 eV (32%)"}, "vibrations": "calculated", "desorption": {"log10_prefactor_per_second_at_250_C": 17.7, "log10_rate_constant_per_second": {"r²SCAN+rVV10": [8.4, 10.2, 11.4], "rev-vdW-DF2": [10.2, 11.7, 12.6], "optB88-vdW": [6.8, 8.9, 10.3], "HSE06-D3(BJ)": [7.0, 9.1, 10.4], "ωB97M-V": [6.9, 9.0, 10.3], "spread": [3.4, 2.8, 2.3]}}}, "fastest_reaction_by_r²SCAN+rVV10_at_250_C": {"equation": "N–H* + Ru(dmpd)₂ → N–Ru(dmpd)* + Hdmpd", "doubts": ["Its rate, and any one energy for its whole equation, let the by-product leave as the product takes its settled form, which has more bonds to the face. No barrier to that was searched for, so the rate is an upper limit."], "sort": "exchange of its dmpd with the face's N–H", "lengths_at_its_top_Å": {"N–H, parting": 1.34, "H–C, forming": 1.38, "Ru–N, forming": 2.14}, "barrier_eV": {"r²SCAN+rVV10": 1.18, "rev-vdW-DF2": 1.12, "optB88-vdW": 1.09, "HSE06-D3(BJ)": 1.28, "ωB97M-V": 1.6, "spread": "0.51 eV (43%)"}, "top_eV": {"r²SCAN+rVV10": 0.29, "rev-vdW-DF2": 0.37, "optB88-vdW": 0.06, "HSE06-D3(BJ)": 0.27, "ωB97M-V": 0.58, "spread": "0.52 eV (179%)"}, "reaction_energy_with_the_by_product_in_the_gas_eV": {"r²SCAN+rVV10": 0.68, "rev-vdW-DF2": 0.73, "optB88-vdW": 0.5, "HSE06-D3(BJ)": 0.46, "ωB97M-V": 0.59, "spread": "0.27 eV (40%)"}, "vibrations": "calculated", "log10_prefactor_per_second_at_250_C": 11.7}, "log10_rate_of_the_fastest_reaction_per_site_per_second": {"r²SCAN+rVV10": [-5.3, -4.7, -4.3], "rev-vdW-DF2": [-6.4, -5.6, -5.0], "optB88-vdW": [-2.6, -2.5, -2.4], "HSE06-D3(BJ)": [-5.1, -4.5, -4.1], "ωB97M-V": [-8.8, -7.5, -6.7], "spread": [6.2, 5.0, 4.3]}}}, "co_reactant_on_the_clean_surface": {"Ru(0001)": {"cell": "1.01 nm², 64 atoms before the gas, 3×3 k-points and 510 eV", "doubts": ["Some of these results are doubtful; see the notes after them."], "whole_molecule": {"held_by": "2 bonds between its H and the face's Ru", "shortest_distances_Å": {"its H to the face's Ru": 1.7}, "its_most_stretched_bond": "H–H, by 28%", "bader_charge_of_the_bound_molecule_e": -0.07, "binding_energy_eV": {"r²SCAN+rVV10": -0.68, "rev-vdW-DF2": -0.51, "optB88-vdW": -0.43, "spread": "0.25 eV (37%)"}, "vibrations": "calculated", "desorption": {"log10_prefactor_per_second_at_250_C": 14.7, "log10_rate_constant_per_second": {"r²SCAN+rVV10": [7.1, 8.5, 9.5], "rev-vdW-DF2": [9.1, 10.2, 10.9], "optB88-vdW": [10.1, 11.0, 11.6], "spread": [3.0, 2.5, 2.1]}}}, "fastest_reaction_by_r²SCAN+rVV10_at_250_C": {"equation": "H₂ → H* + H*", "doubts": ["Some of these results are doubtful; see the notes after them."], "sort": "scission of its H–H bond", "lengths_at_its_top_Å": {"H–H, parting": 1.17}, "bader_charge_of_the_gas's_atoms_at_its_end_e": -0.56, "barrier_eV": {"r²SCAN+rVV10": 0.02, "rev-vdW-DF2": 0.03, "optB88-vdW": 0.04, "spread": "0.02 eV"}, "top_eV": {"r²SCAN+rVV10": -0.66, "rev-vdW-DF2": -0.48, "optB88-vdW": -0.38, "spread": "0.28 eV (42%)"}, "reaction_energy_eV": {"r²SCAN+rVV10": -1.38, "rev-vdW-DF2": -1.17, "optB88-vdW": -1.04, "spread": "0.34 eV (25%)"}, "vibrations": "calculated", "notes_on_the_results": {"doubts": ["By r²SCAN+rVV10 at 250 °C its H could return within a second, so its rate holds only if that H is carried off."]}}, "log10_rate_of_the_fastest_reaction_per_site_per_second": {"r²SCAN+rVV10": [6.3, 6.2, 6.2], "rev-vdW-DF2": [6.3, 6.2, 6.2], "optB88-vdW": [6.3, 6.2, 6.2], "spread": [0.0, 0.0, 0.0]}, "notes_on_the_results": {"doubts": ["The bound molecule has a bond far longer than in the gas (H–H, by 28%), so it's only loosely called whole."]}}}, "co_reactant_on_what_the_precursor_leaves_at_250_C": {"Si₃N₄": {"the_fragment": "It's the product of N–H* + Ru(dmpd)₂ → N–Ru(dmpd)* + Hdmpd. The fragment is taken as given. By r²SCAN+rVV10 at 250 °C and 10 Pa it forms at 10^-4.7 s⁻¹ for each site. That first reaction has doubts of its own. An atom that is called the face's may be the fragment's.", "cell": "1.16 nm², 123 atoms before the gas, 1×1 k-points and 510 eV", "doubts": ["Some of these results are doubtful; see the notes after them."], "whole_molecule": {"held_by": "2 bonds between its H and the face's Ru", "shortest_distances_Å": {"its H to the face's Ru": 1.79}, "its_most_stretched_bond": "H–H, by 13%", "bader_charge_of_the_bound_molecule_e": -0.04, "binding_energy_eV": {"r²SCAN+rVV10": -0.18, "rev-vdW-DF2": -0.1, "optB88-vdW": -0.07, "HSE06-D3(BJ)": -0.21, "ωB97M-V": -0.22, "spread": "0.15 eV (83%)"}, "vibrations": "calculated", "desorption": {"log10_rate_constant_per_second": {"r²SCAN+rVV10": ["at once", "at once", "at once"], "rev-vdW-DF2": ["at once", "at once", "at once"], "optB88-vdW": ["at once", "at once", "at once"], "HSE06-D3(BJ)": ["at once", "at once", "at once"], "ωB97M-V": ["at once", "at once", "at once"]}}}, "fastest_reaction_by_r²SCAN+rVV10_at_250_C": {"equation": "Ru(dmpd)* + H₂ → RuH(dmpd)* + H*, with that H on an atom that held the fragment", "doubts": ["Some of these results are doubtful; see the notes after them."], "sort": "scission of its H–H bond across the fragment's bond to the face", "lengths_at_its_top_Å": {"H–H, parting": 1.01, "H–N, forming": 1.42, "Ru–H, forming": 1.77}, "bader_charge_of_the_gas's_atoms_at_its_end_e": 0.05, "barrier_eV": {"r²SCAN+rVV10": 0.53, "rev-vdW-DF2": 0.53, "optB88-vdW": 0.56, "HSE06-D3(BJ)": 0.48, "ωB97M-V": 0.54, "spread": "0.08 eV (15%)"}, "top_eV": {"r²SCAN+rVV10": 0.35, "rev-vdW-DF2": 0.43, "optB88-vdW": 0.49, "HSE06-D3(BJ)": 0.27, "ωB97M-V": 0.32, "spread": "0.22 eV (63%)"}, "reaction_energy_eV": {"r²SCAN+rVV10": -0.34, "rev-vdW-DF2": -0.23, "optB88-vdW": -0.21, "HSE06-D3(BJ)": -0.47, "ωB97M-V": -0.53, "spread": "0.32 eV (94%)"}, "vibrations": "calculated", "log10_prefactor_per_second_at_250_C": 13.0, "notes_on_the_results": {"doubts": ["By r²SCAN+rVV10 at 250 °C its product mostly falls back, so its rate rests on the assumed further step, and would be higher if that is quicker."]}}, "log10_rate_of_the_fastest_reaction_per_site_per_second": {"r²SCAN+rVV10": [-7.7, -8.1, -8.4], "rev-vdW-DF2": [-9.0, -9.1, -9.2], "optB88-vdW": [-9.2, -9.3, -9.4], "HSE06-D3(BJ)": [-6.1, -6.8, -7.3], "ωB97M-V": [-5.4, -6.2, -6.8], "spread": [3.8, 3.1, 2.6]}, "other_reactions": [{"equation": "Ru(dmpd)* + H₂ → RuH* + Hdmpd", "doubts": ["Some of these results are doubtful; see the notes after them."], "r²SCAN+rVV10": {"top_eV": 0.47, "the_same_with_the_product_settled_to_a_lower_form_which_the_rates_do_not_use_eV": 2.13}, "notes_on_the_results": {"doubts": ["At 250 °C its product mostly falls back.", "The total spin changes on its way, and that crossing wasn't calculated.", "One of its bonds parts where no saddle was located, so its saddle is that of another stage.", "Its rate has the by-product leave before the product takes its settled form. If the two go together, the reaction may last more readily than its rate says, by up to 1.1 decades in r²SCAN+rVV10 at 250 °C."]}}], "notes_on_the_results": {"doubts": ["D3's coefficients for Ru switch near these structures, by a step of about 0.13 eV for each such atom, so HSE06-D3(BJ)'s values are less sure."]}}}, "comparison": {"about": "These are calculated steps on ideal slabs, and no forecast of whether or where a film grows, even where the methods agree. A rule that we built on such steps called 22 of 50 published cases of selective deposition rightly (44%), where always saying “no selectivity” gets 25. What follows comes from the same states as the rates above. The precursor's uptake is how often an empty site gains it for at least a second. Where the bound molecule stays that long, every collision is assumed to count, less any that a calculated saddle before that state turns back. Otherwise it's the collisions times the chance of its likeliest reaction that leaves its central atom there. It has a range where a product can fall back or carry that atom off, or where the whole molecule, if it ignored its neighbours, would fill most sites but leaves within a second, as the further step that uses that state up takes a second or no time. Where r²SCAN+rVV10 has a by-product leave within that second, its calculated exit is the further step, and gives no range.", "log10_of_the_precursor's_uptake_on_Ru(0001)_over_that_on_Si₃N₄": {"r²SCAN+rVV10": [9.5, 8.9, 8.4], "rev-vdW-DF2": [10.6, 9.7, 9.1], "optB88-vdW": [6.8, 6.7, 6.5], "spread": [3.8, 3.0, 2.6]}, "at_250_C": "By r²SCAN+rVV10, on Ru(0001) the precursor binds by 3.7 eV and stays, and is assumed to be taken up at every collision, which is an upper limit, as any barrier on its way in is left out. On Ru(0001) its bound state already has a bond far longer than in the gas, and so is partly reacted. On Si₃N₄ the precursor is taken up by reacting (N–H* + Ru(dmpd)₂ → N–Ru(dmpd)* + Hdmpd), at about 10^-5 s⁻¹. On Si₃N₄ part of that reaction's way has no calculated top, so the rate may be too high. Its calculated uptake is at least tenfold faster on Ru(0001) by all 3 methods."}}